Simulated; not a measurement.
{"formula": "RbCaZrF7", "space_group": "Cmcm", "property": "electric field gradients and quadrupole couplings", "method": {"name": "r²SCAN", "program": "dft", "known_error": "In our tests on 74 crystals, 83 quadrupole couplings of various elements lay typically 10% from the measured ones, and within 25% four times in five, though small ones can be far off."}, "notes": ["The gradients are for atoms at rest. Vzz is the tensor's principal value of largest size. A coupling is the size of eQVzz/h, for the isotope's tabulated quadrupole moment Q (Stone, IAEA, INDC(NDS)-0833, 2021). A site's number counts its element's sites in the structure's order.", "The remaining notes are on the crystal's structure and ground state.", "The gap of a halide in r²SCAN is typically 25 to 35% too narrow, by our tests."], "caution": "Some of these results are doubtful; see the notes after them.", "values": {"sites": {"Rb": {"Vzz_1e21_V_per_m2": -4.48, "asymmetry": 0.57, "Vzz_axis": "at 36° to its shortest bond (to F)", "isotope": "87Rb", "quadrupole_coupling_size_MHz": 14.4, "highest_NQR_line_MHz": 7.61}, "Ca": {"Vzz_1e21_V_per_m2": -1.56, "asymmetry": 0.79, "isotope": "43Ca", "quadrupole_coupling_size_MHz": 1.54, "highest_NQR_line_MHz": 0.308}, "Zr": {"Vzz_1e21_V_per_m2": -2.52, "asymmetry": 0.63, "isotope": "91Zr", "quadrupole_coupling_size_MHz": 10.7, "highest_NQR_line_MHz": 3.01}, "F1": {"Vzz_1e21_V_per_m2": -6.17, "asymmetry": 0.87}, "F2": {"Vzz_1e21_V_per_m2": 3.6, "asymmetry": 0.12}, "F3": {"Vzz_1e21_V_per_m2": 4.23, "asymmetry": 0.91}, "F4": {"Vzz_1e21_V_per_m2": 4.39, "asymmetry": 0.93}}}, "structure": {"cell": {"a": 6.884, "b": 11.13, "c": 8.542}, "sites": [["Rb", "4a", 0, 0, 0], ["Ca", "4c", 0, 0.3097, 0.25], ["Zr", "4c", 0, 0.6958, 0.25], ["F", "4c", 0, 0.5123, 0.25], ["F", "8f", 0, 0.2938, 0.5134], ["F", "8g", 0.1759, 0.8505, 0.25], ["F", "8g", 0.2068, 0.1435, 0.25]], "relaxed_in": "r²SCAN", "starting_structure": "a calculated one from the Materials Project"}, "ground_state": {"method": "r²SCAN", "program": "dft", "energy_above_hull_meV_per_atom": 0, "magnetic_order": "none"}, "notes_on_the_results": {"notes": ["Where the asymmetry is near 1, Vzz's sign and axis say little."]}, "run_times": {"this_property": ["r²SCAN single point with electric field gradients (20 atoms, 144 k-points): 26 s on 4 vCPUs (Intel Xeon)."]}}